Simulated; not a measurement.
{"formula": "Sc5Si3", "space_group": "P6_3/mcm", "property": "relaxed structure and ground state", "method": {"name": "r²SCAN", "program": "ABINIT 10.8.3", "in_general": "The crystal is relaxed with density functional theory in ABINIT, a plane-wave PAW code, using r²SCAN, a meta-GGA functional, with spin. DFT starts from a learned potential's guess (PET-MAD or PET-OMat) where that lies near the starting structure, and from the starting structure too where the guess goes far. A few collinear magnetic orders are tried wherever a moment survives, and the relaxation keeps the starting symmetry unless such an order lowers it. All this is at 0 K, for perfectly ordered crystals, without zero-point energy, spin–orbit coupling, a Hubbard U or long-range dispersion forces. ABINIT's PAW files are the JTH set, which was made with PBE."}, "structure": {"cell": {"a": 7.89, "c": 5.839}, "sites": [["Sc", "4d", "1/3", "2/3", 0], ["Sc", "6g", 0.2418, 0, 0.25], ["Si", "6g", 0.6057, 0, 0.25]], "relaxed_in": "r²SCAN", "starting_structure": "a calculated one from the Materials Project", "before_relaxation": {"space_group": "P6_3/mcm", "cell": {"a": 7.895, "c": 5.845}, "sites": [["Sc", "4d", "1/3", "2/3", 0], ["Sc", "6g", 0.2415, 0, 0.25], ["Si", "6g", 0.6053, 0, 0.25]]}}, "values": {"volume_Å3_per_atom": 19.68, "density_g_per_cm3": 3.26, "formation_energy_eV_per_atom": -0.807, "band_gap_eV": 0.0, "magnetic_order": "none"}, "notes_on_the_results": {"notes": ["Relaxed Sc₅Si₃: space group P6_3/mcm, 16 atoms in the primitive cell, 19.68 Å³ per atom, 3.26 g/cm³", "Neighbours: Sc1 has 6 Si at 2.83 Å and 8 Sc (2 at 2.92 and 6 at 3.39 Å). Sc2 has 5 Si (2 at 2.72, 1 at 2.87 and 2 at 3.16 Å) and 10 Sc (2 at 3.31, 4 at 3.39 and 4 at 3.49 Å). Si has 9 Sc at 2.72 to 3.16 Å. The shortest Si–Si distance is 3.36 Å.", "Formation energy: −0.807 eV per atom, from hcp Sc (space group P6_3/mmc, ferromagnetic in r²SCAN, unlike the real metal; the moments lower it by about 40 meV per atom) and Si (space group Fd-3m).", "Magnetism: no moments. No lower state came from starting with parallel spins.", "Band gap (r²SCAN): none, so it is a metal. The density of states at the Fermi level, averaged over about 0.1 eV, is 0.58 per eV per atom."]}, "run_times": {"this_calculation": ["ABINIT, r²SCAN single point, 4 runs (16 atoms): from 4.1 min (96 k-points, light settings) to 18 min (96 k-points, spin-polarised, light settings) on 16 vCPUs (AMD EPYC), summing to 37 min.", "The learned potential PET-OMat, finite-difference Hessian to precondition DFT's relaxation (16 atoms): 9 s on 4 vCPUs (Intel Xeon).", "ABINIT, r²SCAN relaxation (16 atoms, 80 k-points, 2 steps): 10 min on 16 vCPUs (AMD EPYC).", "ABINIT, r²SCAN single point with band energies (16 atoms, 175 k-points, bands at 64 k-points): 32 min on 16 vCPUs (AMD EPYC).", "Together these used 21 vCPU-hours."]}}